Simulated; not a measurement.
{"formula": "NiIrSbO6", "space_group": "P4_2nm", "property": "phonon spectrum", "method": {"name": "harmonic phonons by finite displacements in r²SCAN+U", "program": "The DFT code for the forces and phonopy 4.13 for the interpolation, with our own scripts for the force constants and sums", "known_error": "In our tests of r²SCAN on magnetic insulators, mostly with a U, the highest optical frequency at Γ, without any longitudinal shift, was typically 1% from the measured one and at worst 35% (17 crystals), and the entropy, which lacks the spins' part, up to 22% too low (4)."}, "notes": ["The force constants are from frozen waves at 6 distinct wavevectors, on a superlattice that is at least 9 Å across.", "The LO–TO splitting is from Born charges and ε∞ found by perturbation theory with PBEsol+U, on the crystal as relaxed in PBEsol+U, with a U of 2.5 eV on Ir and 6.2 eV on Ni, so the longitudinal modes and the highest frequency are less sure than the rest.", "On a superlattice under 10 Å across the displacements may be off by 5% or more, since it has few of the long waves on which they rest.", "The sums over the modes are given whether or not the crystal survives to each temperature, and leave out anharmonicity, thermal expansion and the spins' part.", "An instability between the calculated wavevectors could be missed, as could a weak one to a uniform strain.", "The Debye temperature is that of a Debye spectrum with the same mean frequency, and can lie far from the usual one, which rests on the sound waves.", "The dispersion's lines are in the reciprocal axes of the conventional cell, and run from Γ up to the wave that doubles the primitive cell. A point with * is interpolated, which is least sure for the lowest branches, and can make a real mode imaginary. At ζ = 0 the longitudinal modes have their shift for that direction. On a superlattice under 10 Å across, a low mode with * can be off by half or more, as one was in our test of HfVGe.", "The values leave out spin–orbit coupling.", "The remaining notes are on the crystal's structure and ground state.", "The magnetic orders were compared without spin–orbit coupling, which is strong on Ir, and can change which is lowest.", "r²SCAN+U can choose the wrong magnetic order, or give one to a crystal that really has none."], "caution": "The crystal's structure or ground state is in some doubt; see the notes after the results.", "values": {"has_imaginary_modes": false, "highest_frequency_cm-1": 784, "optical_frequencies_at_gamma_cm-1": [107, 107, 117, 153, 153, 167, 208, 218, 218, 235, 236, 236, 271, 271, 274, 275, 282, 288, 288, 288, 298, 298, 324, 324, 337, 368, 384, 487, 487, 508, 519, 519, 536, 536, 545, 549, 577, 577, 584, 590, 627, 648, 648, 650, 660, 660, 660, 718, 719, 769, 780], "frequencies_at_zone_boundary_cm-1": {"Z": [64, 64, 66, 66, 128, 128, 158, 158, 175, 175, 197, 197, 225, 225, 250, 250, 266, 266, 287, 287, 296, 296, 309, 309, 311, 311, 328, 328, 378, 378, 487, 487, 516, 516, 537, 537, 545, 545, 577, 577, 587, 587, 627, 627, 648, 648, 660, 660, 661, 661, 720, 720, 778, 778], "M": [93, 93, 123, 123, 130, 130, 147, 147, 184, 184, 223, 223, 244, 244, 256, 256, 263, 263, 286, 286, 288, 288, 291, 291, 304, 304, 337, 337, 372, 372, 494, 494, 520, 520, 528, 528, 537, 537, 546, 546, 567, 567, 570, 570, 648, 648, 663, 663, 706, 706, 730, 730, 770, 770], "A": [100, 100, 112, 112, 147, 147, 155, 170, 191, 191, 212, 215, 234, 234, 237, 237, 251, 263, 284, 284, 286, 289, 289, 292, 309, 311, 346, 346, 380, 380, 493, 493, 518, 523, 524, 524, 532, 537, 547, 547, 558, 571, 571, 578, 648, 648, 662, 662, 703, 709, 727, 734, 765, 774], "X": [114, 114, 143, 143, 152, 152, 170, 170, 177, 177, 192, 192, 211, 211, 242, 242, 265, 265, 284, 284, 291, 291, 300, 300, 321, 321, 334, 334, 374, 374, 481, 481, 513, 513, 518, 518, 539, 539, 559, 559, 573, 573, 630, 630, 649, 649, 669, 669, 714, 714, 736, 736, 754, 754], "R": [115, 115, 147, 147, 159, 159, 163, 163, 184, 184, 197, 197, 209, 209, 240, 240, 252, 252, 272, 272, 289, 289, 309, 309, 323, 323, 351, 351, 362, 362, 487, 487, 502, 502, 524, 524, 538, 538, 560, 560, 570, 570, 628, 628, 656, 656, 664, 664, 716, 716, 739, 739, 749, 749]}, "dispersion_cm-1": {"(ζ, 0, 0)": {"ζ = 0": [0, 0, 0, 107, 108, 117, 153, 155, 167, 208, 218, 226, 235, 236, 236, 271, 271, 274, 275, 282, 288, 288, 288, 298, 305, 324, 337, 358, 368, 384, 487, 488, 508, 519, 520, 536, 536, 545, 549, 577, 584, 590, 608, 627, 648, 650, 660, 660, 660, 718, 718, 719, 769, 780], "ζ = 1/4*": [64, 85, 102, 119, 128, 149, 149, 161, 166, 194, 208, 213, 214, 234, 253, 255, 259, 274, 275, 285, 288, 295, 300, 301, 302, 320, 332, 357, 365, 382, 485, 494, 499, 514, 525, 527, 529, 545, 557, 558, 570, 599, 626, 627, 639, 649, 659, 675, 683, 716, 721, 733, 761, 772], "ζ = 1/2": [114, 114, 143, 143, 152, 152, 170, 170, 177, 177, 192, 192, 211, 211, 242, 242, 265, 265, 284, 284, 291, 291, 300, 300, 321, 321, 334, 334, 374, 374, 481, 481, 513, 513, 518, 518, 539, 539, 559, 559, 573, 573, 630, 630, 649, 649, 669, 669, 714, 714, 736, 736, 754, 754]}, "(ζ, ζ, 0)": {"ζ = 0": [0, 0, 0, 107, 108, 117, 153, 155, 167, 208, 218, 226, 235, 236, 236, 271, 271, 274, 275, 282, 288, 288, 288, 298, 305, 324, 337, 358, 368, 384, 487, 488, 508, 519, 520, 536, 536, 545, 549, 577, 584, 590, 608, 627, 648, 650, 660, 660, 660, 718, 718, 719, 769, 780], "ζ = 1/4*": [66, 87, 118, 131, 149, 152, 155, 167, 182, 186, 193, 201, 216, 228, 246, 260, 270, 276, 281, 281, 289, 290, 292, 305, 309, 316, 326, 355, 364, 380, 488, 491, 504, 516, 523, 524, 537, 541, 546, 564, 573, 582, 588, 637, 641, 648, 660, 669, 698, 715, 726, 737, 746, 783], "ζ = 1/2": [93, 93, 123, 123, 130, 130, 147, 147, 184, 184, 223, 223, 244, 244, 256, 256, 263, 263, 286, 286, 288, 288, 291, 291, 304, 304, 337, 337, 372, 372, 494, 494, 520, 520, 528, 528, 537, 537, 546, 546, 567, 567, 570, 570, 648, 648, 663, 663, 706, 706, 730, 730, 770, 770]}, "(0, 0, ζ)": {"ζ = 0": [0, 0, 0, 107, 107, 117, 153, 153, 167, 208, 218, 218, 235, 236, 236, 271, 271, 274, 275, 287, 288, 288, 289, 298, 298, 324, 324, 337, 368, 384, 487, 487, 519, 519, 536, 536, 545, 546, 577, 577, 582, 590, 623, 627, 648, 648, 657, 660, 660, 660, 719, 723, 775, 780], "ζ = 1/4*": [33, 33, 67, 93, 93, 129, 164, 164, 166, 190, 208, 208, 215, 244, 244, 257, 269, 269, 288, 288, 288, 293, 297, 297, 308, 326, 326, 329, 372, 382, 487, 487, 517, 517, 536, 536, 545, 546, 577, 577, 584, 589, 625, 627, 648, 648, 658, 660, 660, 661, 719, 722, 776, 780], "ζ = 1/2": [64, 64, 66, 66, 128, 128, 158, 158, 175, 175, 197, 197, 225, 225, 250, 250, 266, 266, 287, 287, 296, 296, 309, 309, 311, 311, 328, 328, 378, 378, 487, 487, 516, 516, 537, 537, 545, 545, 577, 577, 587, 587, 627, 627, 648, 648, 660, 660, 661, 661, 720, 720, 778, 778]}}, "density_of_states": {"bin_width_cm-1": 40, "percent_of_modes": [0, 1, 4, 7, 8, 6, 8, 12, 4, 4, 0, 0, 8, 10, 5, 3, 7, 4, 5, 2]}, "mean_frequency_cm-1": 402, "mean_frequency_by_element_cm-1": {"Ni": 245, "Ir": 211, "Sb": 227, "O": 489}, "debye_temperature_of_the_mean_frequency_K": 771, "widest_gap_cm-1": 97, "branch_groups": [{"branches": 30, "range_cm-1": [0, 384], "kinetic_energy_percent": {"O": 44, "Ni": 19, "Sb": 19, "Ir": 18}}, {"branches": 24, "range_cm-1": [481, 784], "kinetic_energy_percent": {"O": 95}}], "zero_point_energy_meV_per_atom": 74.8, "vibrational_free_energy_meV_per_atom": {"50 K": 75, "100 K": 74, "200 K": 67, "298 K": 53, "600 K": -23, "1000 K": -178}, "vibrational_entropy_J_per_K_mol_atoms": {"50 K": 0.7, "100 K": 3.3, "200 K": 10.1, "298 K": 16.4, "600 K": 30.9, "1000 K": 42.9}, "isochoric_heat_capacity_J_per_K_mol_atoms": {"50 K": 1.8, "100 K": 6.3, "200 K": 13.7, "298 K": 18.0, "600 K": 22.7, "1000 K": 24.1}, "isochoric_specific_heat_at_298_K_J_per_g_K": 0.346, "mean_on_site_force_constant_N_per_m": {"Ni": 233, "Ir": 715, "Sb": 477, "O": 257}, "rms_displacement_along_one_axis_at_298_K_Å": {"Ni": 0.058, "Ir": 0.046, "Sb": 0.051, "O": 0.07}, "rms_displacement_along_one_axis_at_0_K_Å": {"Ni": 0.036, "Ir": 0.024, "Sb": 0.028, "O": 0.052}, "rms_displacement_by_axis_at_298_K_Å": {"Ni": {"c": 0.053, "perpendicular to c": 0.061}, "Ir": {"c": 0.043, "perpendicular to c": 0.047}, "Sb": {"c": 0.047, "perpendicular to c": 0.052}, "O": {"c": 0.061, "perpendicular to c": 0.074}}}, "structure": {"cell": {"a": 4.574, "c": 9.334}, "sites": [["Ni", "2a", 0, 0, 0], ["Ir", "2a", 0, 0, 0.3356], ["Sb", "2a", 0, 0, 0.6685], ["O", "4c", 0.1909, 0.1909, 0.4981], ["O", "4c", 0.1934, 0.1934, 0.1701], ["O", "4c", 0.2015, 0.2015, 0.8314]], "relaxed_in": "r²SCAN+U (U = 2.4 eV on Ni)", "starting_structure": "a calculated one from the Alexandria database"}, "ground_state": {"method": "r²SCAN+U", "program": "dft", "energy_above_hull_meV_per_atom": 34, "magnetic_order": "antiferromagnetic"}, "notes_on_the_results": {"notes": ["The optical frequencies at Γ are without the shift of the longitudinal modes, which takes none above the highest.", "The zone's boundary is listed only where a wave doubles the cell. The softest mode there has 43% of its kinetic energy on Ir, 30% on Sb, 16% on O and 11% on Ni, and moves the atoms mostly perpendicular to c.", "The forces are those of its calculated antiferromagnetic order at 0 K.", "The remaining notes are on the crystal's structure and ground state.", "The crystal has moments on Ir, which has no U, and in our tests on such compounds the gap in r²SCAN+U was typically a third of HSE06's."]}, "run_times": {"this_property": ["r²SCAN+U single point, 43 runs (spin-polarised): from 73 s (36 atoms, 256 k-points) to 15 min (72 atoms, 128 k-points) on 16 vCPUs, summing to 4.4 h.", "r²SCAN+U single point, 31 runs (72 atoms, 128 k-points, spin-polarised): 4.5 to 7.7 min each on 32 vCPUs, summing to 2.8 h.", "PBEsol+U single point, 2 runs (36 atoms, 32 k-points, spin-polarised): 24 to 35 s each on 4 vCPUs (AMD EPYC).", "PBEsol+U single point, 2 runs (36 atoms, spin-polarised): 20 s (100 k-points) and 23 s (128 k-points) on 16 vCPUs (AMD EPYC).", "PBEsol+U search for the lowest filling of the orbitals (36 atoms, 9 k-points, spin-polarised, light settings): 56 s on 4 vCPUs (AMD EPYC).", "PBEsol+U relaxation (36 atoms, 75 k-points, spin-polarised, 6 steps): 31 s on 16 vCPUs (AMD EPYC).", "PBEsol+U single point with band energies, 2 runs (36 atoms, 100 k-points, spin-polarised): 29 s (bands at 16 k-points) and 47 s (bands at 39 k-points) on 16 vCPUs (AMD EPYC).", "PBEsol+U DFPT permittivity and Born charges with their ground state (36 atoms, 100 k-points, further k-points of its own for the field's response, spin-polarised): 2.9 min on 16 vCPUs (AMD EPYC).", "phonopy, phonon spectrum and thermal properties from given force constants (18 atoms): 3 s on 4 vCPUs (AMD EPYC).", "phonopy, phonon density of states from given force constants (18 atoms): 2 s on 4 vCPUs (AMD EPYC).", "phonopy, phonon dispersion from given force constants (18 atoms): 2 s on 4 vCPUs (AMD EPYC).", "Together these used 161 vCPU-hours."]}}